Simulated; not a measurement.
{"formula": "Ca8PdPt2", "space_group": "Cm", "property": "relaxed structure and formation energy", "method": {"name": "r²SCAN", "program": "our DFT code", "known_error": "On alloys and other crystals with few anions or none in our tests, it missed measured formation enthalpies by 0.05 eV per atom and volumes by 1.5% on average. Its competing phases and elements may have used any of our builds. Put on one zero, their energies agreed within 0.13 meV per atom in nine of ten, but about one magnetic run in fifty ended in another state."}, "notes": ["A learned potential took the relaxation's first steps, and DFT finished it. No distortion of lower symmetry was looked for, except any that an order of spins or orbitals brings, so the crystal may be unstable against one.", "The values with spin–orbit coupling rest on a further run, with no atom moved. All the others leave it out. In our tests on six compounds, our DFT code and VASP differed by 0.01 eV per atom on average in the coupling's effect on the formation energy.", "The hull is built from a list of measured and predicted phases of these elements, in the same method. Most of those were relaxed by a learned potential and then loosely by DFT, which in a few left the potential's cell as it was.", "In our tests the cohesive energies of 22 transition metals missed by 0.4 eV per atom on average, and a compound carries its elements' errors in proportion.", "The states at the Fermi level are averaged over about 0.1 eV.", "A label such as Ca1 counts that element's sites, in the structure's order.", "The formation energy is relative to fcc Ca, fcc Pd (ferromagnetic in r²SCAN, unlike the real metal; the moments lower that metal by about 10 meV per Pd atom) and fcc Pt.", "Our list of phases has no other structure of this formula, so none was compared."], "values": {"formation_energy_eV_per_atom": -0.546, "energy_above_hull_meV_per_atom": 78, "cohesive_energy_eV_per_atom": 3.47, "band_gap_eV": 0.0, "states_at_fermi_level_per_eV_per_atom": 0.43, "unenhanced_sommerfeld_coefficient_mJ_per_K2_per_mol_of_atoms": 1.01, "density_g_per_cm3": 4.09, "volume_Å3_per_atom": 30.19, "magnetic_order": "none", "formation_energy_with_spin_orbit_eV_per_atom": -0.528, "band_gap_with_spin_orbit_eV": 0.0, "states_at_fermi_level_with_spin_orbit_per_eV_per_atom": 0.44, "dimensions_of_bonding": 3, "is_polar": true, "nearest_neighbours_Å": {"Ca–Pt": 2.87, "Ca–Pd": 3.02}, "neighbours": {"Ca1": "2 Pt at 3.07 Å, 1 Pd at 3.20 Å and 4 Ca (2 at 3.52, 1 at 3.79 and 1 at 3.85 Å)", "Ca2": "2 Pt at 3.03 Å, 1 Pd at 3.32 Å and 6 Ca at 3.67 to 3.86 Å", "Ca3": "1 Pd at 3.06 Å, 2 Pt at 3.24 and 3.34 Å and 6 Ca at 3.56 to 3.77 Å", "Ca4": "2 Pt at 2.87 and 2.90 Å, 1 Pd at 3.12 Å and 7 Ca at 3.41 to 3.70 Å", "Ca5": "2 Pt at 2.91 and 2.93 Å, 1 Pd at 3.02 Å and 8 Ca at 3.41 to 3.86 Å", "Pd": "8 Ca at 3.02 to 3.32 Å", "Pt": "8 Ca at 2.87 to 3.34 Å"}, "lowest_mixture_of_other_formulas": [{"formula": "Ca5Pt2", "space_group": "C2/c", "share_of_atoms": 0.573, "formation_energy_eV_per_atom": -0.738, "structure_is_from": "the Materials Project"}, {"formula": "Ca5Pd2", "space_group": "C2/c", "share_of_atoms": 0.318, "formation_energy_eV_per_atom": -0.484, "structure_is_from": "the Materials Project"}, {"formula": "Ca5Pt", "space_group": "Pnma", "share_of_atoms": 0.109, "formation_energy_eV_per_atom": -0.432, "structure_is_by_analogy": true}], "energy_above_that_mixture_meV_per_atom": 78}, "structure": {"cell": {"a": 8.789, "b": 12.894, "c": 6.121, "beta": 106.78}, "sites": [["Ca", "2a", 0, 0, 0], ["Ca", "2a", 0.2712, 0, 0.6068], ["Ca", "4b", 0.13, 0.2791, 0.7953], ["Ca", "4b", 0.3363, 0.3673, 0.3812], ["Ca", "4b", 0.4319, 0.1339, 0.1929], ["Pd", "2a", 0.6317, 0, 0.9774], ["Pt", "4b", 0.1389, 0.1853, 0.3073]], "relaxed_in": "r²SCAN", "before_relaxation": {"source": "a calculated one from the Alexandria database", "space_group": "Cm", "cell": {"a": 8.838, "b": 12.959, "c": 6.086, "beta": 106.92}, "sites": [["Ca", "2a", 0, 0, 0], ["Ca", "2a", 0.2706, 0, 0.6099], ["Ca", "4b", 0.1299, 0.2777, 0.7981], ["Ca", "4b", 0.3356, 0.3681, 0.3843], ["Ca", "4b", 0.4311, 0.1332, 0.1959], ["Pd", "2a", 0.6311, 0, 0.9724], ["Pt", "4b", 0.1377, 0.1854, 0.3082]]}}, "notes_on_the_results": {"notes": ["No moments survive from a start with parallel spins."]}, "run_times": {"relaxation_and_ground_state": ["The learned potential PET-MAD, first guess at the structure, which DFT may not use (11 atoms): 19 s on 4 vCPUs (AMD EPYC).", "Our DFT code, r²SCAN single point, 2 runs (11 atoms): 23 s (96 k-points, light settings) and 76 s (30 k-points, spin-polarised) on 4 vCPUs.", "Our DFT code, r²SCAN single point, 2 runs (11 atoms): 21 s (96 k-points, spin-polarised, light settings) and 24 s (288 k-points) on 16 vCPUs.", "Our DFT code, r²SCAN relaxation (11 atoms, 135 k-points, 5 steps): 19 s on 16 vCPUs (AMD EPYC).", "Our DFT code, r²SCAN single point with band energies (11 atoms, 150 k-points, bands at 219 k-points): 35 s on 16 vCPUs (AMD EPYC).", "Our DFT code, r²SCAN single point with density of states (11 atoms, 75 k-points, 600-point k-mesh for the density of states): 26 s on 16 vCPUs (AMD EPYC).", "Our DFT code, r²SCAN+SOC single point with density of states (11 atoms, 75 k-points, 600-point k-mesh for the density of states): 85 s on 16 vCPUs (AMD EPYC).", "Together these used 64 vCPU-minutes."]}}